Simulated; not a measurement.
{"film": "amorphous As₂Se₃", "gas": "HF", "bond": "As–Se", "reaction": "As–Se + HF → As–F + H–Se", "method": "Plane-wave PAW DFT in VASP 6.6.1, at Γ, in fixed periodic cells with one molecule and no spin. The learned potential PET-MAD, with D3(BJ), proposed paths from each bond's roomiest sides, chose the bonds that DFT repeats, and chose the optimiser's steps. r²SCAN+rVV10 converged every minimum and saddle on its own forces at 400 eV, and relaxed down both sides of each saddle. Vibrations, and the energies that an outcome or a doubt quotes, are also at those settings. The other energies are single points at those structures, at 600 eV and with harder PAW datasets for most non-metals, in r²SCAN+rVV10, r²SCAN, rev-vdW-DF2 and PBE0-D3(BJ), of which the last three may prefer other structures. The top and the products were also tried as a triplet and with opposed spins, in r²SCAN+rVV10.", "cells": "The film is modelled by 6 periodic cells, with no surface, which were chosen from 10 for a low energy and a wide gap. First a learned NEP potential quenched them from the melt at a median of about 0.5 K/ps under 0.3 GPa, and the learned PET-MAD-S 1.6 annealed those. r²SCAN, in an earlier build of our DFT code, then aged each by keeping whichever of over 100 local disturbances lowered it, and r²SCAN+rVV10 relaxed it to zero stress. This record uses 3 of them, with their atoms relaxed again in VASP.", "atoms_in_a_cell": {"As": 42, "Se": 63}, "check_against_measurements": "These reactions missed our check against the literature, which is thin, and covers only H₂O and H₂ at Si–O, Ge–O, Si–Si and Si–N. With zero-point energies, r²SCAN+rVV10's lowest energies of reaction were 0.5 to 1.6 eV under four measured enthalpies, in silica, a sodium silicate and amorphous silicon, with one sign right. That mean error of 1.1 eV, or 530% of their size, misses both our first mark of 35% and the looser 0.3 eV that replaced it. Looking afterwards, we found each measured value between our lowest and typical ones, so these quickly made cells' most strained bonds are probably weaker than those that such measurements see. Only two of three measured orders were right, as H₂ came out harder to free from silicon than from its nitride. Two barriers met their mark of 25% on average, which says little: H₂'s release from silicon was 36% too high, and SiO₂'s typical barrier for H₂O matched a value that a model only extrapolates from the growth of cracks.", "known_errors": "In 14 such reactions of small molecules, all four functionals put the top too low against CCSD(T), by 0.16 to 0.23 eV on average (12 to 18%). So their agreement doesn't bound the error, and a rate may be 10³ to 10⁴ times too high at 25 °C, though tunnelling would raise the true one. Their energies of reaction were 0.03 to 0.05 eV off (4 to 8%). At 26 bonds in films, none of them a sulphide or selenide, our second DFT code agreed in r²SCAN+rVV10 to about 0.01 eV (1 to 2%). So did a 2×2×2 mesh, but for In₂O₃ and silicon's Si–Si, where it was 0.05 to 0.08 eV higher (3 to 13%). The search can miss the molecule's lowest pose near a bond, which leaves a barrier too low. The rest is by the learned potential. In a cell twice as wide, tops moved by 0.05 eV on average (3%) and products by 0.08 eV (13%), mostly down. The choice of random bonds leaves a typical value unsure by about 0.2 eV (11% of a top, and 27% of an energy of reaction), and a lowest value depends on these cells' few most strained bonds. In eight cases of silicon's compounds with no metal, a search with twice the effort moved no lowest or median top or energy of reaction by over 0.07 eV (7% of their mean size).", "definitions": "The molecule H–Y splits across one of the film's bonds M–X, to give M–Y and X–H. Here M is As, X is Se, and Y is the molecule's F. Energies over the free gas include the strain of making room in a cell of fixed volume, which a surface would spare, and which can outweigh the bonds' own energies in a dense film or for a large molecule. The molecule reacts alone, inside the film. A second molecule, a surface, a charge or a radical can lower the barrier greatly. Other reactions, as where H goes to an atom that isn't bonded to M, weren't searched, and may be easier or end lower. These products too may lie lower once they have moved further apart. The top is the path's highest saddle, and the barrier counts from the lowest minimum found before it, which is usually the intact molecule near the bond or bound to M. Its way through the film to that minimum isn't included, and may be the slower step. The potential also proposed other forms of the molecule and of the products near the path's two ends, and the ways between those and the path weren't followed. The energy of reaction is that of the products' lowest form found. Where the film relaxed lower once the gas was taken away, energies count from that. Rates are for one bond, by harmonic transition-state theory, with no tunnelling or back reaction. Only the molecule, M, X and X's own H vibrate, none more softly than 60 cm⁻¹. A prefactor goes with the barrier as given, and so holds the zero-point term. The rate at 1 bar is the rate once there times the chance that a molecule is there, in equilibrium with an ideal gas, and free energies have each gas at 1 bar. The film needn't last at these temperatures.", "search": "The cells have 362 such bonds. The potential searched 24 at random, and 24 more whose tops or products were their cell's lowest in a quicker look at the rest. At the random ones it found a saddle at 19, other bonds reacting too or instead at 2, products that didn't last at 2 and the molecule splitting at another bond first at 1. Those counts aren't DFT's.", "summary_eV": {"the lowest top over the free gas": {"r²SCAN+rVV10": 0.48, "r²SCAN": 0.63, "rev-vdW-DF2": 0.45, "PBE0-D3(BJ)": 0.68}, "the barrier at the bond with the lowest top": {"r²SCAN+rVV10": 0.82, "r²SCAN": 0.82, "rev-vdW-DF2": 0.69, "PBE0-D3(BJ)": 0.92}, "the lowest energy of reaction": {"r²SCAN+rVV10": 0.01, "r²SCAN": 0.16, "rev-vdW-DF2": 0.03, "PBE0-D3(BJ)": 0.13}, "a typical top over the free gas": {"r²SCAN+rVV10": 0.97, "r²SCAN": 1.13, "rev-vdW-DF2": 0.88, "PBE0-D3(BJ)": 1.21, "note": "It's over 3 bonds. A doubt at one of them: The path's stretches weren't all joined by saddles' own descents, so it may have a further hump."}, "a typical barrier": {"r²SCAN+rVV10": 1.39, "r²SCAN": 1.4, "rev-vdW-DF2": 1.25, "PBE0-D3(BJ)": 1.55, "note": "It's over 3 bonds. A doubt at one of them: The path's stretches weren't all joined by saddles' own descents, so it may have a further hump."}, "a typical energy of reaction": {"r²SCAN+rVV10": 0.4, "r²SCAN": 0.55, "rev-vdW-DF2": 0.42, "PBE0-D3(BJ)": 0.53, "note": "It's over 3 bonds."}}, "methods_agree_on": {"the sign of the lowest energy of reaction": true, "the sign of a typical energy of reaction": true, "the order of the bonds' tops": true, "the order of their energies of reaction": true}, "bonds": [{"cell": 1, "atoms_M_and_X": [3, 63], "chosen_for": "a low top", "outcome": "The path has one saddle. The products' lowest form is 0.08 eV under the path's own end.", "over_the_free_gas_and_the_bare_film_eV": {"before the top": {"r²SCAN+rVV10": -0.34, "r²SCAN": -0.19, "rev-vdW-DF2": -0.24, "PBE0-D3(BJ)": -0.24}, "top": {"r²SCAN+rVV10": 0.48, "r²SCAN": 0.63, "rev-vdW-DF2": 0.45, "PBE0-D3(BJ)": 0.68}, "products": {"r²SCAN+rVV10": 0.31, "r²SCAN": 0.47, "rev-vdW-DF2": 0.31, "PBE0-D3(BJ)": 0.49}}, "barrier_eV": {"r²SCAN+rVV10": 0.82, "r²SCAN": 0.82, "rev-vdW-DF2": 0.69, "PBE0-D3(BJ)": 0.92}, "r²SCAN+rVV10": {"zero-point_energies_to_add_eV": {"before the top": 0.05, "top": -0.06, "products": -0.01}, "top's_imaginary_wavenumber_with_the_rest_of_the_film_held_per_cm": 232, "bare_film": {"M's_neighbours_Å": "Se 2.42, Se 2.49, Se 2.52", "X's_neighbours_Å": "As 2.39, As 2.49", "angles_at_X_from_M_degrees": [90], "distances_Å": {"M–X": 2.49}, "Bader_charges": {"M": 0.6, "X": -0.36}, "gap_at_Γ_eV": {"r²SCAN+rVV10": 1.53, "PBE0-D3(BJ)": 2.72}}, "before the top": {"distances_Å": {"M–X": 2.64, "M–Y": 3.3, "Y–H": 0.97, "X–H": 2.14}, "Bader_charges": {"M": 0.61, "X": -0.44, "Y": -0.8, "H": 0.69}, "Y's_neighbours_Å": "H 0.97", "gap_at_Γ_eV": {"r²SCAN+rVV10": 1.49, "PBE0-D3(BJ)": 2.69}}, "top": {"distances_Å": {"M–X": 4.11, "M–Y": 2.08, "Y–H": 1.35, "X–H": 1.59}, "Bader_charges": {"M": 0.85, "X": -0.36, "Y": -0.72, "H": 0.31}, "gap_at_Γ_eV": {"r²SCAN+rVV10": 1.41, "PBE0-D3(BJ)": 2.62}}, "products": {"distances_Å": {"M–X": 4.08, "M–Y": 1.81, "Y–H": 2.75, "X–H": 1.48}, "Bader_charges": {"M": 1.03, "X": -0.04, "Y": -0.72, "H": -0.06}, "Y's_neighbours_Å": "As 1.81", "gap_at_Γ_eV": {"r²SCAN+rVV10": 1.5, "PBE0-D3(BJ)": 2.69}}, "atoms_about_M_at_the_top_Å": "As(M) 0.00 0.00 0.00; F(Y) -1.79 0.36 -0.99; Se 1.33 0.75 -1.93; Se -0.38 2.22 1.04; Se 2.17 -0.63 1.42; H(H) -1.90 -0.44 -2.07; Se(X) -2.00 -1.47 -3.28; As -1.43 -3.47 -2.10; As -3.59 2.69 -0.80", "rates": {"25 °C": {"log10_prefactor_per_s": 14.3, "log10_rate_once_there_per_s": 0.4, "log10_rate_at_1_bar_per_s": -1.1, "its_range_over_the_methods": [-4.5, -0.6], "free_energy_of_reaction_eV": 0.7}, "400 °C": {"log10_prefactor_per_s": 13.4, "log10_rate_once_there_per_s": 7.2, "log10_rate_at_1_bar_per_s": 2.6, "its_range_over_the_methods": [1.2, 2.9], "free_energy_of_reaction_eV": 1.21}, "900 °C": {"log10_prefactor_per_s": 13.1, "log10_rate_once_there_per_s": 9.5, "log10_rate_at_1_bar_per_s": 4.1, "its_range_over_the_methods": [3.2, 4.2], "free_energy_of_reaction_eV": 1.86}}}}, {"cell": 1, "atoms_M_and_X": [40, 51], "chosen_for": "being typical", "outcome": "The path has 2 saddles.", "over_the_free_gas_and_the_bare_film_eV": {"before the top": {"r²SCAN+rVV10": -0.34, "r²SCAN": -0.19, "rev-vdW-DF2": -0.26, "PBE0-D3(BJ)": -0.25}, "top": {"r²SCAN+rVV10": 0.94, "r²SCAN": 1.1, "rev-vdW-DF2": 0.84, "PBE0-D3(BJ)": 1.14}, "products": {"r²SCAN+rVV10": 0.38, "r²SCAN": 0.53, "rev-vdW-DF2": 0.43, "PBE0-D3(BJ)": 0.52}}, "barrier_eV": {"r²SCAN+rVV10": 1.28, "r²SCAN": 1.29, "rev-vdW-DF2": 1.1, "PBE0-D3(BJ)": 1.39}, "r²SCAN+rVV10": {"zero-point_energies_to_add_eV": {"before the top": 0.04, "top": -0.02, "products": 0.0}, "top's_imaginary_wavenumber_with_the_rest_of_the_film_held_per_cm": 98, "each_step's_start,_saddle_and_end_over_the_path's_start,_at_the_search's_settings,_eV": [[0.0, 1.15, 0.94], [0.94, 1.23, 0.67]], "bare_film": {"M's_neighbours_Å": "Se 2.40, Se 2.41, Se 2.42", "X's_neighbours_Å": "As 2.40, As 2.42", "angles_at_X_from_M_degrees": [106], "distances_Å": {"M–X": 2.4}, "Bader_charges": {"M": 0.55, "X": -0.37}, "gap_at_Γ_eV": {"r²SCAN+rVV10": 1.53, "PBE0-D3(BJ)": 2.72}}, "before the top": {"distances_Å": {"M–X": 2.44, "M–Y": 3.13, "Y–H": 0.96, "X–H": 2.19}, "Bader_charges": {"M": 0.58, "X": -0.42, "Y": -0.8, "H": 0.7}, "Y's_neighbours_Å": "H 0.96", "gap_at_Γ_eV": {"r²SCAN+rVV10": 1.53, "PBE0-D3(BJ)": 2.73}}, "top": {"distances_Å": {"M–X": 3.09, "M–Y": 1.83, "Y–H": 2.89, "X–H": 1.48}, "Bader_charges": {"M": 1.01, "X": -0.07, "Y": -0.71, "H": -0.05}, "gap_at_Γ_eV": {"r²SCAN+rVV10": 1.34, "PBE0-D3(BJ)": 2.52}}, "products": {"distances_Å": {"M–X": 3.95, "M–Y": 1.78, "Y–H": 4.4, "X–H": 1.48}, "Bader_charges": {"M": 1.0, "X": -0.09, "Y": -0.7, "H": -0.08}, "Y's_neighbours_Å": "As 1.78", "gap_at_Γ_eV": {"r²SCAN+rVV10": 1.52, "PBE0-D3(BJ)": 2.7}}, "atoms_about_M_at_the_top_Å": "As(M) 0.00 0.00 0.00; F(Y) -1.16 -0.13 1.41; Se 1.71 1.23 1.19; Se 1.81 -1.20 -1.41; Se(X) 1.05 -2.15 1.96; H(H) 0.52 -1.63 3.24; As -0.07 -4.30 2.25", "rates": {"25 °C": {"log10_prefactor_per_s": 13.5, "log10_rate_once_there_per_s": -8.1, "log10_rate_at_1_bar_per_s": -9.4, "its_range_over_the_methods": [-12.8, -7.7], "free_energy_of_reaction_eV": 0.75}, "400 °C": {"log10_prefactor_per_s": 12.9, "log10_rate_once_there_per_s": 3.4, "log10_rate_at_1_bar_per_s": -0.8, "its_range_over_the_methods": [-2.3, -0.1], "free_energy_of_reaction_eV": 1.25}, "900 °C": {"log10_prefactor_per_s": 12.7, "log10_rate_once_there_per_s": 7.3, "log10_rate_at_1_bar_per_s": 2.2, "its_range_over_the_methods": [1.4, 2.7], "free_energy_of_reaction_eV": 1.88}}}, "doubts": ["Some of these results are doubtful; see the notes after them."], "notes_on_the_results": {"doubts": ["The path's stretches weren't all joined by saddles' own descents, so it may have a further hump."]}}, {"cell": 2, "atoms_M_and_X": [5, 61], "chosen_for": "being typical", "outcome": "The path has 2 saddles.", "over_the_free_gas_and_the_bare_film_eV": {"before the top": {"r²SCAN+rVV10": -0.45, "r²SCAN": -0.3, "rev-vdW-DF2": -0.4, "PBE0-D3(BJ)": -0.36}, "top": {"r²SCAN+rVV10": 0.94, "r²SCAN": 1.1, "rev-vdW-DF2": 0.86, "PBE0-D3(BJ)": 1.21}, "products": {"r²SCAN+rVV10": 0.43, "r²SCAN": 0.58, "rev-vdW-DF2": 0.41, "PBE0-D3(BJ)": 0.55}}, "barrier_eV": {"r²SCAN+rVV10": 1.39, "r²SCAN": 1.4, "rev-vdW-DF2": 1.26, "PBE0-D3(BJ)": 1.57}, "r²SCAN+rVV10": {"zero-point_energies_to_add_eV": {"before the top": 0.04, "top": -0.02, "products": -0.02}, "top's_imaginary_wavenumber_with_the_rest_of_the_film_held_per_cm": 98, "each_step's_start,_saddle_and_end_over_the_path's_start,_at_the_search's_settings,_eV": [[0.0, 1.17, 1.02], [1.02, 1.34, 0.83]], "bare_film": {"M's_neighbours_Å": "Se 2.41, Se 2.41, Se 2.42", "X's_neighbours_Å": "As 2.41, As 2.41", "angles_at_X_from_M_degrees": [94], "distances_Å": {"M–X": 2.41}, "Bader_charges": {"M": 0.48, "X": -0.34}, "gap_at_Γ_eV": {"r²SCAN+rVV10": 1.42, "PBE0-D3(BJ)": 2.62}}, "before the top": {"distances_Å": {"M–X": 2.42, "M–Y": 3.19, "Y–H": 0.96, "X–H": 3.5}, "Bader_charges": {"M": 0.52, "X": -0.34, "Y": -0.82, "H": 0.72}, "Y's_neighbours_Å": "H 0.96", "gap_at_Γ_eV": {"r²SCAN+rVV10": 1.41, "PBE0-D3(BJ)": 2.6}}, "top": {"distances_Å": {"M–X": 3.18, "M–Y": 1.87, "Y–H": 2.62, "X–H": 1.48}, "Bader_charges": {"M": 0.91, "X": -0.09, "Y": -0.72, "H": -0.02}, "gap_at_Γ_eV": {"r²SCAN+rVV10": 1.23, "PBE0-D3(BJ)": 2.42}}, "products": {"distances_Å": {"M–X": 4.35, "M–Y": 1.81, "Y–H": 2.23, "X–H": 1.47}, "Bader_charges": {"M": 0.92, "X": -0.13, "Y": -0.72, "H": -0.02}, "Y's_neighbours_Å": "As 1.81", "gap_at_Γ_eV": {"r²SCAN+rVV10": 1.39, "PBE0-D3(BJ)": 2.6}}, "atoms_about_M_at_the_top_Å": "As(M) 0.00 0.00 0.00; F(Y) 1.21 0.63 1.29; Se -1.48 1.84 0.13; Se -1.67 -1.83 -0.55; Se(X) -0.93 -0.68 2.97; H(H) -0.41 0.65 3.35; As 3.53 -0.10 -0.41; As 1.25 -1.65 3.51", "rates": {"25 °C": {"log10_prefactor_per_s": 13.3, "log10_rate_once_there_per_s": -10.2, "log10_rate_at_1_bar_per_s": -10.4, "its_range_over_the_methods": [-14.3, -8.5], "free_energy_of_reaction_eV": 0.78}, "400 °C": {"log10_prefactor_per_s": 12.7, "log10_rate_once_there_per_s": 2.3, "log10_rate_at_1_bar_per_s": -1.1, "its_range_over_the_methods": [-3.1, -0.5], "free_energy_of_reaction_eV": 1.26}, "900 °C": {"log10_prefactor_per_s": 12.5, "log10_rate_once_there_per_s": 6.5, "log10_rate_at_1_bar_per_s": 2.0, "its_range_over_the_methods": [0.8, 2.4], "free_energy_of_reaction_eV": 1.87}}}}, {"cell": 2, "atoms_M_and_X": [6, 67], "chosen_for": "a low top", "no_result": "r²SCAN+rVV10 gave no result here. The search hadn't ended after 94 DFT calculations."}, {"cell": 2, "atoms_M_and_X": [22, 50], "chosen_for": "low products", "outcome": "The path has 3 saddles. The barrier counts from another minimum of the molecule's, which lies 0.25 eV under the path's start.", "over_the_free_gas_and_the_bare_film_eV": {"before the top": {"r²SCAN+rVV10": -0.45, "r²SCAN": -0.3, "rev-vdW-DF2": -0.4, "PBE0-D3(BJ)": -0.36}, "top": {"r²SCAN+rVV10": 1.01, "r²SCAN": 1.18, "rev-vdW-DF2": 0.85, "PBE0-D3(BJ)": 1.25}, "products": {"r²SCAN+rVV10": 0.01, "r²SCAN": 0.16, "rev-vdW-DF2": 0.03, "PBE0-D3(BJ)": 0.13}}, "barrier_eV": {"r²SCAN+rVV10": 1.46, "r²SCAN": 1.48, "rev-vdW-DF2": 1.26, "PBE0-D3(BJ)": 1.61}, "r²SCAN+rVV10": {"zero-point_energies_to_add_eV": {"before the top": 0.04, "top": -0.05, "products": -0.01}, "top's_imaginary_wavenumber_with_the_rest_of_the_film_held_per_cm": 305, "each_step's_start,_saddle_and_end_over_the_path's_start,_at_the_search's_settings,_eV": [[0.0, 1.14, 0.99], [0.99, 1.04, 0.75], [0.75, 0.91, 0.16]], "bare_film": {"M's_neighbours_Å": "Se 2.42, Se 2.43, Se 2.46", "X's_neighbours_Å": "As 2.43, As 2.45", "angles_at_X_from_M_degrees": [88], "distances_Å": {"M–X": 2.43}, "Bader_charges": {"M": 0.54, "X": -0.36}, "gap_at_Γ_eV": {"r²SCAN+rVV10": 1.42, "PBE0-D3(BJ)": 2.62}}, "before the top": {"distances_Å": {"M–X": 2.43, "M–Y": 3.23, "Y–H": 0.96, "X–H": 5.92}, "Bader_charges": {"M": 0.58, "X": -0.37, "Y": -0.82, "H": 0.72}, "Y's_neighbours_Å": "H 0.96", "gap_at_Γ_eV": {"r²SCAN+rVV10": 1.4, "PBE0-D3(BJ)": 2.6}}, "top": {"distances_Å": {"M–X": 2.65, "M–Y": 3.31, "Y–H": 1.63, "X–H": 1.52}, "Bader_charges": {"M": 0.6, "X": -0.18, "Y": -0.74, "H": 0.17}, "other_bonds_changed": {"made": {"As–F(Y)": 1}, "parted": {"As–Se": 1}}, "gap_at_Γ_eV": {"r²SCAN+rVV10": 1.04, "PBE0-D3(BJ)": 2.14}}, "products": {"distances_Å": {"M–X": 4.21, "M–Y": 1.81, "Y–H": 2.04, "X–H": 1.48}, "Bader_charges": {"M": 1.02, "X": -0.13, "Y": -0.71, "H": 0.01}, "Y's_neighbours_Å": "As 1.81", "gap_at_Γ_eV": {"r²SCAN+rVV10": 1.4, "PBE0-D3(BJ)": 2.6}}, "atoms_about_M_at_the_top_Å": "As(M) 0.00 0.00 0.00; Se -0.61 2.34 -0.08; Se -1.62 -1.44 -1.22; Se(X) 1.10 0.35 -2.38; Se -2.05 0.12 2.04; H(H) 2.41 0.19 -1.61; F(Y) 3.14 -0.87 -0.61; As 0.53 2.77 -2.17; Se 3.67 2.66 -0.90; As 4.27 -2.34 -1.45; Se 4.14 -1.11 -3.58; Se 6.05 -1.03 -0.54", "rates": {"25 °C": {"log10_prefactor_per_s": 13.7, "log10_rate_once_there_per_s": -10.9, "log10_rate_at_1_bar_per_s": -11.0, "its_range_over_the_methods": [-14.3, -7.9], "free_energy_of_reaction_eV": 0.38}, "400 °C": {"log10_prefactor_per_s": 12.9, "log10_rate_once_there_per_s": 2.0, "log10_rate_at_1_bar_per_s": -1.3, "its_range_over_the_methods": [-3.0, -0.1], "free_energy_of_reaction_eV": 0.89}, "900 °C": {"log10_prefactor_per_s": 12.7, "log10_rate_once_there_per_s": 6.4, "log10_rate_at_1_bar_per_s": 1.9, "its_range_over_the_methods": [0.9, 2.6], "free_energy_of_reaction_eV": 1.52}}}}, {"cell": 2, "atoms_M_and_X": [26, 82], "chosen_for": "a low top", "outcome": "The path has one saddle. The barrier counts from another minimum of the molecule's, which lies 0.13 eV under the path's start.", "over_the_free_gas_and_the_bare_film_eV": {"before the top": {"r²SCAN+rVV10": -0.46, "r²SCAN": -0.32, "rev-vdW-DF2": -0.43, "PBE0-D3(BJ)": -0.41}, "top": {"r²SCAN+rVV10": 0.55, "r²SCAN": 0.71, "rev-vdW-DF2": 0.41, "PBE0-D3(BJ)": 0.78}, "products": {"r²SCAN+rVV10": 0.12, "r²SCAN": 0.28, "rev-vdW-DF2": 0.16, "PBE0-D3(BJ)": 0.26}}, "barrier_eV": {"r²SCAN+rVV10": 1.01, "r²SCAN": 1.03, "rev-vdW-DF2": 0.84, "PBE0-D3(BJ)": 1.19}, "r²SCAN+rVV10": {"zero-point_energies_to_add_eV": {"before the top": 0.05, "top": -0.07, "products": 0.0}, "top's_imaginary_wavenumber_with_the_rest_of_the_film_held_per_cm": 342, "bare_film": {"M's_neighbours_Å": "Se 2.41, Se 2.41, Se 2.43", "X's_neighbours_Å": "As 2.41, As 2.46", "angles_at_X_from_M_degrees": [89], "distances_Å": {"M–X": 2.41}, "Bader_charges": {"M": 0.52, "X": -0.36}, "gap_at_Γ_eV": {"r²SCAN+rVV10": 1.42, "PBE0-D3(BJ)": 2.62}}, "before the top": {"distances_Å": {"M–X": 2.4, "M–Y": 3.09, "Y–H": 0.96, "X–H": 3.28}, "Bader_charges": {"M": 0.56, "X": -0.32, "Y": -0.8, "H": 0.7}, "Y's_neighbours_Å": "H 0.96", "gap_at_Γ_eV": {"r²SCAN+rVV10": 1.41, "PBE0-D3(BJ)": 2.62}}, "top": {"distances_Å": {"M–X": 4.0, "M–Y": 2.11, "Y–H": 1.22, "X–H": 1.67}, "Bader_charges": {"M": 0.78, "X": -0.45, "Y": -0.71, "H": 0.42}, "gap_at_Γ_eV": {"r²SCAN+rVV10": 1.33, "PBE0-D3(BJ)": 2.51}}, "products": {"distances_Å": {"M–X": 3.8, "M–Y": 1.79, "Y–H": 2.49, "X–H": 1.48}, "Bader_charges": {"M": 0.98, "X": -0.08, "Y": -0.7, "H": -0.02}, "Y's_neighbours_Å": "As 1.79", "gap_at_Γ_eV": {"r²SCAN+rVV10": 1.4, "PBE0-D3(BJ)": 2.6}}, "atoms_about_M_at_the_top_Å": "As(M) 0.00 0.00 0.00; F(Y) -1.43 -0.48 1.48; Se -1.46 -0.31 -1.86; Se -0.29 2.40 0.22; H(H) -2.49 0.09 1.26; Se 2.34 0.18 -1.70; Se(X) -3.76 1.09 0.84; As -3.80 0.49 -1.44", "rates": {"25 °C": {"log10_prefactor_per_s": 14.3, "log10_rate_once_there_per_s": -2.7, "log10_rate_at_1_bar_per_s": -2.8, "its_range_over_the_methods": [-6.2, -0.2], "free_energy_of_reaction_eV": 0.51}, "400 °C": {"log10_prefactor_per_s": 13.2, "log10_rate_once_there_per_s": 5.7, "log10_rate_at_1_bar_per_s": 2.2, "its_range_over_the_methods": [0.5, 3.2], "free_energy_of_reaction_eV": 1.03}, "900 °C": {"log10_prefactor_per_s": 12.9, "log10_rate_once_there_per_s": 8.5, "log10_rate_at_1_bar_per_s": 3.9, "its_range_over_the_methods": [2.9, 4.5], "free_energy_of_reaction_eV": 1.68}}}}, {"cell": 2, "atoms_M_and_X": [34, 54], "chosen_for": "being typical", "outcome": "The path has 2 saddles. The barrier counts from another minimum of the molecule's, which lies 0.13 eV under the path's start. That minimum was found close by in another search, which may not be among these runs. The products' lowest form is 0.07 eV under the path's own end.", "over_the_free_gas_and_the_bare_film_eV": {"before the top": {"r²SCAN+rVV10": -0.46, "r²SCAN": -0.32, "rev-vdW-DF2": -0.43, "PBE0-D3(BJ)": -0.41}, "top": {"r²SCAN+rVV10": 1.04, "r²SCAN": 1.19, "rev-vdW-DF2": 0.95, "PBE0-D3(BJ)": 1.26}, "products": {"r²SCAN+rVV10": 0.4, "r²SCAN": 0.55, "rev-vdW-DF2": 0.43, "PBE0-D3(BJ)": 0.52}}, "barrier_eV": {"r²SCAN+rVV10": 1.5, "r²SCAN": 1.51, "rev-vdW-DF2": 1.38, "PBE0-D3(BJ)": 1.68}, "r²SCAN+rVV10": {"zero-point_energies_to_add_eV": {"before the top": 0.05, "top": -0.02, "products": 0.0}, "top's_imaginary_wavenumber_with_the_rest_of_the_film_held_per_cm": 87, "each_step's_start,_saddle_and_end_over_the_path's_start,_at_the_search's_settings,_eV": [[0.0, 1.15, 0.97], [0.97, 1.31, 0.74]], "bare_film": {"M's_neighbours_Å": "Se 2.40, Se 2.40, Se 2.41", "X's_neighbours_Å": "As 2.40, As 2.42", "angles_at_X_from_M_degrees": [100], "distances_Å": {"M–X": 2.4}, "Bader_charges": {"M": 0.49, "X": -0.32}, "gap_at_Γ_eV": {"r²SCAN+rVV10": 1.42, "PBE0-D3(BJ)": 2.62}}, "before the top": {"distances_Å": {"M–X": 2.4, "M–Y": 4.01, "Y–H": 0.96, "X–H": 4.56}, "Bader_charges": {"M": 0.5, "X": -0.32, "Y": -0.8, "H": 0.7}, "Y's_neighbours_Å": "H 0.96", "gap_at_Γ_eV": {"r²SCAN+rVV10": 1.41, "PBE0-D3(BJ)": 2.62}}, "top": {"distances_Å": {"M–X": 3.23, "M–Y": 1.82, "Y–H": 2.27, "X–H": 1.48}, "Bader_charges": {"M": 0.96, "X": -0.06, "Y": -0.7, "H": -0.04}, "gap_at_Γ_eV": {"r²SCAN+rVV10": 1.27, "PBE0-D3(BJ)": 2.46}}, "products": {"distances_Å": {"M–X": 3.79, "M–Y": 1.8, "Y–H": 4.29, "X–H": 1.48}, "Bader_charges": {"M": 0.98, "X": -0.03, "Y": -0.71, "H": -0.06}, "Y's_neighbours_Å": "As 1.80", "gap_at_Γ_eV": {"r²SCAN+rVV10": 1.4, "PBE0-D3(BJ)": 2.59}}, "atoms_about_M_at_the_top_Å": "As(M) 0.00 0.00 0.00; F(Y) 0.50 0.43 -1.70; Se -1.55 -1.57 -0.80; Se -1.59 1.00 1.79; Se(X) -1.61 2.55 -1.17; H(H) -0.81 2.17 -2.35; As -0.14 4.38 -0.53; As 0.18 3.80 -4.01", "rates": {"25 °C": {"log10_prefactor_per_s": 13.3, "log10_rate_once_there_per_s": -12.0, "log10_rate_at_1_bar_per_s": -12.1, "its_range_over_the_methods": [-15.5, -10.3], "free_energy_of_reaction_eV": 0.78}, "400 °C": {"log10_prefactor_per_s": 12.8, "log10_rate_once_there_per_s": 1.5, "log10_rate_at_1_bar_per_s": -1.9, "its_range_over_the_methods": [-3.6, -1.2], "free_energy_of_reaction_eV": 1.29}, "900 °C": {"log10_prefactor_per_s": 12.6, "log10_rate_once_there_per_s": 6.1, "log10_rate_at_1_bar_per_s": 1.5, "its_range_over_the_methods": [0.5, 1.9], "free_energy_of_reaction_eV": 1.94}}}}], "run_times": ["r²SCAN+rVV10 relaxation of the film alone, in VASP, 3 runs (105 atoms): 635 to 1,523 s each on 16 vCPUs (AMD EPYC, Intel Xeon).", "a search for the reaction's paths with the learned potential PET-MAD and D3(BJ), 3 runs (107 atoms): 2,936 to 6,424 s each on 8 vCPUs (AMD EPYC).", "r²SCAN+rVV10 search for the saddle and its two sides, in VASP, with the learned potential PET-MAD choosing the steps, 7 runs (107 atoms): 3,016 to 29,004 s each on 16 vCPUs (AMD EPYC, Intel Xeon).", "r²SCAN+rVV10 relaxation of the products, in VASP, with the learned potential PET-MAD choosing the steps, 7 runs (107 atoms): 722 to 932 s each on 16 vCPUs (AMD EPYC).", "single points in r²SCAN+rVV10, then rev-vdW-DF2, then r²SCAN, then PBE0-D3(BJ), in VASP, 20 runs (2 to 107 atoms): 238 to 10,867 s each on 16 vCPUs (AMD EPYC, Intel Xeon).", "r²SCAN+rVV10 vibrations of the reacting atoms, by finite differences, in VASP, 24 runs (105 to 107 atoms): 1,140 to 4,411 s each on 16 vCPUs (AMD EPYC, Intel Xeon).", "r²SCAN+rVV10 single points with no spin, opposed spins and as a triplet, in VASP, 12 runs (107 atoms): 1,087 to 2,102 s each on 16 vCPUs (AMD EPYC, Intel Xeon).", "r²SCAN+rVV10 relaxation of the film once the gas is taken out, in VASP, with the learned potential PET-MAD choosing the steps, 6 runs (105 atoms): 564 to 1,254 s each on 16 vCPUs (AMD EPYC, Intel Xeon).", "r²SCAN+rVV10 relaxation and vibrations of the free gas, in VASP (2 atoms): 341 s on 16 vCPUs (Intel Xeon)."]}